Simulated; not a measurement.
{"formula": "HfZr2", "space_group": "Cmcm", "property": "orbital make-up of the electronic states", "method": {"name": "r²SCAN, with Löwdin's projections of the states", "program": "our DFT code", "known_error": "In our tests on 61 crystals, our DFT code and VASP agreed within 0.05 eV on a centre and 1 point on a share nine times in ten, but another choice of orbitals often changes a share by 10 to 60% of itself, and typically moves a centre by 0.1 eV, or by 0.3 for an early metal's d and 0.7 for a metal's p."}, "notes": ["Our DFT code projects the states on free atoms' orbitals, made orthogonal by Löwdin's method, and our own script averages over energy, so counts and shares are approximate.", "A shell's centre is the mean energy of the middle 80% of its filled states, over all its element's atoms, and its marks are the means around their 10% and 90% points. Its count includes its share of the bonds, so a formally empty shell has one too.", "Energies are from the Fermi level, and states are counted down to −17 eV. A shell may have gaps between its marks, so its centre is a mean and needn't be a level. Weight in a distant band can pull a mark far out, and the centre too.", "Densities of states are of both spins, and are converged to about 5%, except beside narrow peaks and in dips. Those at the Fermi level are averaged over about 0.1 eV, so beside a steep edge they take in its tail.", "The rest of the states lies in shells that aren't named, such as most elements' outer s, or in no orbital, as between the atoms. Most metals' empty p shells aren't projected on, so their neighbours' counts and shares take in part of that weight.", "These states are calculated without spin–orbit coupling, which would split Hf 5d."], "values": {"filled_shells": {"Hf 5d": {"electrons_per_atom": 3.0, "centre_eV": -1.62, "lower_mark_eV": -3.0, "upper_mark_eV": -0.5}, "Zr 4d": {"electrons_per_atom": 3.1, "centre_eV": -1.62, "lower_mark_eV": -3.1, "upper_mark_eV": -0.5}}, "states_at_the_fermi_level_per_eV_per_atom": 0.74, "mean_states_per_eV_per_atom_in_ranges_from_the_fermi_level": {"−1.5 to 0 eV": 1.1, "−0.3 to 0 eV": 0.63, "0 to 0.3 eV": 1.11, "0 to 1.5 eV": 1.53}, "shares_at_the_fermi_level_percent": {"Zr 4d": 60, "Hf 5d": 28, "the rest": 11}, "states_at_the_fermi_level_per_eV_per_atom_of_its_element": {"Hf 5d": 0.63, "Zr 4d": 0.67}}, "structure": {"cell": {"a": 9.7, "b": 5.598, "c": 5.11}, "sites": [["Hf", "4c", 0, 0.1638, 0.25], ["Zr", "8g", 0.165, 0.6687, 0.25]], "relaxed_in": "r²SCAN", "starting_structure": "a calculated one from the Open Quantum Materials Database"}, "ground_state": {"method": "r²SCAN", "program": "our DFT code", "energy_above_hull_meV_per_atom": 42, "magnetic_order": "none"}, "notes_on_the_results": {"notes": ["Within 1.5 eV of the Fermi level the density of states, per eV and atom and averaged over about 0.1 eV, is highest (1.76) at the upper end of that range. Within 1.5 eV of the Fermi level it is lowest (0.56) at −0.40 eV.", "The remaining notes are on the crystal's structure and ground state.", "The crystal lies 42 meV per atom above another structure of this formula, one from OQMD in space group P6/mmm."]}, "run_times": {"this_property": ["Our DFT code, r²SCAN single point with density of states (6 atoms, 448 k-points, 2,548-point k-mesh for the density of states): 37 s on 16 vCPUs (Intel Xeon)."]}}